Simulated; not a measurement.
{"formula": "MgIn2(BO3)2", "space_group": "P-1", "property": "lattice thermal conductivity", "of": {"temperature_K": 300}, "method": {"name": "the phonons' Boltzmann equation with three-phonon, four-phonon and isotope scattering, and wave-like tunnelling between branches, on forces from r²SCAN", "program": "The DFT code, phono3py 4.13 and FourPhonon 1.3, with our own scripts for the force constants", "known_error": "In our test of r²SCAN near 300 K on 44 crystals that are bonded in three dimensions, it lay typically 13% above single crystals' measured values and 50% above polycrystals', and one in ten was off by a factor of 2."}, "notes": ["The crystal is taken as perfectly ordered, and any mixing of its elements on one kind of site, as in a solid solution, would usually lower the conductivity, and greatly if their masses differ widely.", "The conductivity is a mean over directions, for the perfect lattice as it is at 0 K, whether or not that survives to this temperature.", "The force constants were fitted to the forces in 142 randomly displaced supercells, with Born charges found by perturbation theory with r²SCAN.", "The strongest bonds set the cubic forces' share, which says little of a loosely held atom.", "The carriers' medians are weighted by the heat that each mode carries, and that of the free path needn't be the product of the other two. These medians follow whichever modes still carry the heat, so more scattering can raise them.", "The carriers' speed along a direction is only its part that way, and the figures that name no direction are of the mean.", "Branches are counted from the lowest at each wavevector.", "The phonons' mesh has 891 wavevectors, and a listed mode's share of the heat is that of all its equivalent wavevectors together. The modes nearest Γ also stand for the longer waves that the mesh misses, so their shares, and those of the lowest frequencies, depend on the mesh.", "Tunnelling between branches is in the conductivity, and is left out of the shares of the heat and of the medians.", "An element's sites are numbered in the order in which the structure lists them.", "Wavevectors q are in the reciprocal axes of the conventional cell.", "The remaining notes are on the crystal's structure and ground state.", "The gap in r²SCAN is typically 20 to 30% too narrow, by our tests."], "structure": {"cell": {"a": 5.047, "b": 5.239, "c": 6.018, "alpha": 65.94, "beta": 75.77, "gamma": 65.25}, "sites": [["Mg", "1a", 0, 0, 0], ["In", "2i", 0.2614, 0.6489, 0.6077], ["B", "2i", 0.2914, 0.2612, 0.216], ["O", "2i", 0.0895, 0.5386, 0.2183], ["O", "2i", 0.1544, 0.0554, 0.2628], ["O", "2i", 0.4127, 0.8261, 0.807]], "relaxed_in": "r²SCAN", "starting_structure": "a calculated one from the Alexandria database"}, "values": {"conductivity_W_per_m_K": 4.2, "conductivity_by_axis_W_per_m_K": {"a": 6.0, "b": 3.8, "c": 2.8}, "principal_conductivities_W_per_m_K": [2.7, 3.7, 6.1], "isotopically_pure_conductivity_W_per_m_K": 4.2, "conductivity_in_100_nm_grains_W_per_m_K": 3.1, "conductivity_by_axis_within_one_100_nm_grain_W_per_m_K": {"a": 4.5, "b": 2.9, "c": 2.1}, "frequency_below_which_heat_is_carried_in_100_nm_grains_cm-1": {"50%": 72, "90%": 229}, "percent_of_heat_by_the_lowest_three_branches_in_100_nm_grains": 60, "lattice_thermal_diffusivity_mm2_per_s": 1.8, "isochoric_heat_capacity_MJ_per_m3_K": 2.34, "heat_carriers": {"median_free_path_nm": 20, "median_speed_km_per_s": 2.5, "median_lifetime_ps": 7.2, "percent_of_heat_capacity_that_carries_half_the_heat": 1.2}, "heat_carriers_along_the_best_direction": {"median_speed_km_per_s": 2.1, "median_lifetime_ps": 6.4, "percent_of_heat_capacity_that_carries_half_the_heat": 0.84}, "heat_carriers_along_the_worst_direction": {"median_speed_km_per_s": 1.5, "median_lifetime_ps": 9.2, "percent_of_heat_capacity_that_carries_half_the_heat": 0.66}, "frequency_below_which_heat_is_carried_cm-1": {"50%": 58, "90%": 200}, "percent_of_heat_by_frequency_cm-1": {"0 to 50": 39, "50 to 100": 37, "100 to 150": 9, "150 to 200": 5, "200 to 250": 4, "250 to 300": 2, "over 300": 4}, "percent_of_heat_by_branch": {"1": 24, "2": 24, "3": 21, "4": 10, "5": 5, "6": 3, "7 to 33": 13}, "modes_that_carry_the_most_heat": [{"branch": 3, "at": "q = (1/11, 1/9, 1/9)", "equivalent_wavevectors": 2, "frequency_cm-1": 48, "speed_km_per_s": 6.0, "lifetime_ps": 21, "percent_of_heat": 2.6}, {"branch": 3, "at": "q = (1/11, 1/9, 0)", "equivalent_wavevectors": 2, "frequency_cm-1": 53, "speed_km_per_s": 6.2, "lifetime_ps": 19, "percent_of_heat": 2.5}, {"branch": 3, "at": "q = (1/11, 0, 1/9)", "equivalent_wavevectors": 2, "frequency_cm-1": 49, "speed_km_per_s": 5.7, "lifetime_ps": 22, "percent_of_heat": 2.1}, {"branch": 3, "at": "q = (0, 0, 1/9)", "equivalent_wavevectors": 2, "frequency_cm-1": 30, "speed_km_per_s": 4.3, "lifetime_ps": 32, "percent_of_heat": 1.8}, {"branch": 3, "at": "q = (1/11, 0, 0)", "equivalent_wavevectors": 2, "frequency_cm-1": 51, "speed_km_per_s": 7.1, "lifetime_ps": 11, "percent_of_heat": 1.8}, {"branch": 2, "at": "q = (1/11, 1/9, 1/9)", "equivalent_wavevectors": 2, "frequency_cm-1": 28, "speed_km_per_s": 3.5, "lifetime_ps": 35, "percent_of_heat": 1.5}, {"branch": 1, "at": "q = (1/11, 0, 0)", "equivalent_wavevectors": 2, "frequency_cm-1": 15, "speed_km_per_s": 2.6, "lifetime_ps": 71, "percent_of_heat": 1.5}, {"branch": 2, "at": "q = (1/11, 0, 0)", "equivalent_wavevectors": 2, "frequency_cm-1": 22, "speed_km_per_s": 3.4, "lifetime_ps": 39, "percent_of_heat": 1.4}], "heat_capacity_weighted_anharmonic_linewidth_percent_of_frequency": 2.6, "cubic_forces_at_classical_thermal_displacements_percent_of_harmonic": 14, "four_phonon_percent_of_heat_carrying_phonons_scattering": 8, "tunnelling_percent_of_conductivity": 7}, "ground_state": {"method": "r²SCAN", "program": "dft", "energy_above_hull_meV_per_atom": 104, "magnetic_order": "none"}, "notes_on_the_results": {"notes": ["The direction of the lowest principal value lies 11° from c.", "The conductivity would be 9% higher without four-phonon scattering, and 1% lower in the relaxation-time approximation.", "Our own correction for the longest sound waves, which phono3py's mesh samples poorly, gives 12% of the conductivity.", "The grains' walls are taken to scatter every phonon. The conductivity in grains includes 0.28 W/(m K) of tunnelling, which was calculated again with the walls' scattering added to the modes' widths. The values by axis within one grain include tunnelling.", "Tunnelling isn't calculated again for the mean values without four-phonon scattering and with one isotope of each element, but is held at 0.28 W/(m K).", "By the fitted force constants, the lowest optical mode at Γ is 66 cm⁻¹, with 82% of its kinetic energy on In and 15% on O; and the lowest mode of the waves that double the cell, at q = (0, 0, 1/2), is 42 cm⁻¹, with 67% of its kinetic energy on In and 23% on O (11% on O1). A mode can be low because its atoms are heavy, so these shares needn't show which atom is held most loosely.", "A separate calculation of its harmonic spectrum, by frozen waves, found no imaginary mode at its own wavevectors."]}, "run_times": {"this_property": ["Drawing of randomly displaced supercells: 2 s on 4 vCPUs (AMD EPYC).", "r²SCAN single point, 130 runs: from 11 s (33 atoms, 6 k-points) to 39 s (55 atoms, 6 k-points) on 4 vCPUs (Intel Xeon), summing to 52 min.", "r²SCAN single point, 16 runs (55 atoms): from 8 s to 30 s (both of those: 2×2×2 k-mesh) on 16 vCPUs, summing to 3.9 min.", "r²SCAN DFPT permittivity and Born charges with their ground state (11 atoms, 80 k-points, further k-points of its own for the field's response): 16 s on 16 vCPUs (Intel Xeon).", "phono3py and FourPhonon, phonon Boltzmann transport with three-phonon scattering and randomly sampled four-phonon processes, after a fit of force constants to given forces (11 atoms, 891 three-phonon q-points): 7.2 min on 16 vCPUs (Intel Xeon).", "Together these used 6.5 vCPU-hours."]}}